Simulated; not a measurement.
{"formula": "BaSn2O3", "space_group": "C2/m", "property": "one free layer's structure and bands, and the energy to peel it off the crystal", "method": {"name": "r²SCAN+rVV10, with HSE06 for the gap that is marked so", "program": "dft", "known_error": "In our tests its exfoliation energies lay within the wide scatter of measurements for three crystals and 35% under the one measurement for a fourth, the gaps of 11 monolayers were on average a fifth narrower than tunnelling spectra give on a substrate (which itself narrows them), and the ionisation energies of three dichalcogenides were within 0.15 eV of the usual values on a substrate, so that with the narrow gaps their affinities came out 0.4 to 0.6 eV too large, while wide-gap BN's ionisation energy was 1.5 eV too small. Those tests were all without HSE06."}, "notes": ["The layer's other figures leave out spin–orbit coupling.", "The layer was relaxed with about 14 Å of vacuum between its images, keeping its symmetry, and wasn't tested for distortions or unstable vibrations. Its cell is converged to about 0.3% by its stress, with any steps made between relaxations in fixed cells.", "The space group and the ground state are the bulk crystal's, as are the sizes of the errors in the later notes, though their warnings about the method hold for the layer too."], "caution": "Some of these results are doubtful; see the notes after them.", "values": {"exfoliation_energy_meV_per_Å2": 24.2, "exfoliation_energy_meV_per_atom": 61, "exfoliation_energy_without_relaxing_the_layer_meV_per_Å2": 31.1, "layer_band_gap_eV": 2.5, "layer_gap_is_direct": false, "layer_least_direct_gap_eV": 2.71, "layer_valence_top_at": "Γ", "layer_conduction_bottom_at": "K", "layer_band_gap_hse06_eV": 2.98, "layer_band_gap_with_spin_orbit_eV": 2.49, "layer_ionisation_energy_eV": 5.66, "layer_electron_affinity_eV": 3.17, "layer_magnetic_order": "none", "layer_thickness_between_outermost_nuclei_Å": 5.5, "layer_strain_when_freed_percent": {"least": -2.5, "greatest": 0.7}, "layer_spacing_in_the_crystal_Å": 7.74, "shortest_contact_between_layers_Å": 3.21}, "structure": {"free_layer": {"layer_group_in_its_standard_setting": "p-3m1", "cell": {"a": 5.868, "b": 5.868, "gamma": 120.0}, "columns": ["element", "x", "y", "height_Å"], "atoms": [["Ba", 0.3333, 0.6667, -0.771], ["Ba", 0.6667, 0.3333, 0.771], ["Sn", 0.6667, 0.3333, -2.751], ["Sn", 0.0, 0.0, -2.544], ["Sn", 0.0, 0.0, 2.544], ["Sn", 0.3333, 0.6667, 2.751], ["O", 0.3456, 0.1728, -1.438], ["O", 0.8272, 0.1728, -1.438], ["O", 0.8272, 0.6544, -1.438], ["O", 0.1728, 0.3456, 1.438], ["O", 0.1728, 0.8272, 1.438], ["O", 0.6544, 0.8272, 1.438]], "relaxed_in": "r²SCAN+rVV10"}, "bulk_crystal": {"cell": {"a": 10.426, "b": 5.824, "c": 7.889, "beta": 101.26}, "sites": [["Ba", "4i", 0.1813, 0, 0.1084], ["Sn", "4i", 0.1266, 0, 0.6527], ["Sn", "4i", 0.4455, 0, 0.6823], ["O", "4i", 0.3026, 0, 0.8373], ["O", "8j", 0.0616, 0.2419, 0.8102]], "relaxed_in": "r²SCAN+rVV10", "starting_structure": "a calculated one from the Open Quantum Materials Database"}}, "ground_state": {"method": "r²SCAN+rVV10", "program": "dft", "energy_above_hull_meV_per_atom": 145, "magnetic_order": "none"}, "notes_on_the_results": {"notes": ["Where the edges lie is less sure than the gap, since other valleys may come close.", "In HSE06, by the DFT code, at the same positions and without spin–orbit coupling, the layer's gap is 2.98 eV, indirect by 0.34 eV. The crystal's gap in HSE06 is 0.67 eV.", "In the DFT code's r²SCAN+rVV10, the layer's gap is 2.49 eV with spin–orbit coupling and 2.49 eV without.", "The shortest contact between the crystal's layers is Sn–Sn, which may be partly a chemical bond, unlike those in the van der Waals crystals of our tests.", "The remaining notes are on the crystal's structure and ground state.", "The crystal's relaxation began in space group C2 with 12 atoms in the primitive cell, and ended within 0.03 Å of the higher symmetry of space group C2/m.", "Another structure of this formula, one from OQMD in space group C2/c, lies 33 meV per atom below the crystal.", "In r²SCAN+rVV10, a gap as narrow as this crystal's is often half the real one, or less."]}, "run_times": {"this_property": ["r²SCAN+rVV10 single point, 9 runs (12 atoms, 180 k-points): 10 to 18 s each on 16 vCPUs (AMD EPYC), summing to 2.2 min.", "r²SCAN+rVV10 single point, 3 runs (12 atoms, cell with vacuum): from 8 s (16 k-points) to 24 s (36 k-points) on 4 vCPUs (AMD EPYC), summing to 43 s.", "r²SCAN+rVV10 relaxation in a fixed cell, 5 runs (12 atoms, 36 k-points, cell with vacuum): from 7 s (4 steps) to 14 s (6 steps) on 16 vCPUs (AMD EPYC), summing to 51 s.", "r²SCAN+rVV10 single point with band energies, 5 runs (12 atoms, 16 k-points, cell with vacuum): from 6 s (bands at 28 k-points) to 10 s (bands at 33 k-points) on 16 vCPUs (AMD EPYC), summing to 39 s.", "r²SCAN+rVV10 single point with band energies, 7 runs (12 atoms, 16 k-points, cell with vacuum): from 11 s (bands at 12 k-points) to 20 s (bands at 14 k-points) on 4 vCPUs (AMD EPYC), summing to 1.9 min.", "HSE06 single point (12 atoms, 36 k-points, cell with vacuum): 23 s on 16 vCPUs (AMD EPYC).", "HSE06 single point with band energies (12 atoms, 75 k-points, bands at 2 k-points): 22 s on 16 vCPUs (AMD EPYC).", "r²SCAN+rVV10+SOC single point with band energies (12 atoms, 16 k-points, bands at 10 k-points, cell with vacuum): 13 s on 16 vCPUs (AMD EPYC).", "Together these used 86 vCPU-minutes."]}}